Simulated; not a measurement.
{"formula": "Mg(NH3)2Br2", "space_group": "Pnma", "property": "Bader charges", "method": {"name": "r²SCAN+rVV10, with Bader's analysis of the density", "program": "our DFT code", "known_error": "In our tests on over 100 crystals, our DFT code's and VASP's mean charges of an element differed by 0.01 e in the median, and by about 0.3 e at most, in perchlorates, where our DFT code's match a calculation with all the electrons."}, "notes": ["A Bader charge is not an oxidation state: in a salt it's usually smaller, and in an alloy it also counts how the atoms share the space.", "Our own script averages the atoms' charges, and gives any maximum of the density on a bond between two like atoms of a non-metal or metalloid to those atoms.", "The remaining notes are on the crystal's structure and ground state.", "The gap in r²SCAN+rVV10 is typically 20 to 30% too narrow, by our tests."], "values": {"mean_charges_e": {"Mg": 1.73, "N": -1.27, "H": 0.41, "Br": -0.83}, "mean_basin_volumes_Å3": {"Mg": 5.6, "N": 16.5, "H": 3.8, "Br": 37.9}}, "structure": {"cell": {"a": 5.897, "b": 7.892, "c": 11.794}, "sites": [["Mg", "4c", 0.0018, 0.25, 0.0002], ["N", "4c", 0.2383, 0.25, 0.6236], ["N", "4c", 0.255, 0.25, 0.1291], ["H", "4c", 0.295, 0.25, 0.7051], ["H", "4c", 0.4172, 0.25, 0.0994], ["H", "8d", 0.1333, 0.1477, 0.6168], ["H", "8d", 0.2438, 0.1479, 0.1818], ["Br", "8d", 0.2227, 0.0017, 0.8857]], "relaxed_in": "r²SCAN+rVV10", "starting_structure": "a calculated one from the Materials Project"}, "ground_state": {"method": "r²SCAN+rVV10", "program": "our DFT code", "energy_above_hull_meV_per_atom": 0, "magnetic_order": "none"}, "run_times": {"this_property": ["Our DFT code, r²SCAN+rVV10 single point with Bader charges (44 atoms, 80 k-points): 21 s on 16 vCPUs (AMD EPYC)."]}}